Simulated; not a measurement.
{"formula": "Y5Sb2", "space_group": "C2/c", "property": "magnetic ordering temperature, exchange couplings and magnons", "method": {"name": "r²SCAN linear response, with a classical Monte Carlo", "program": "The DFT code and UppASD 6.0.2"}, "notes": ["The spins are turned slightly, with all the electrons free to relax, and the energy is mapped on E = −Σ J e·e over pairs of unit vectors, so a positive J favours parallel spins.", "The model leaves out anisotropy, which can hold a collinear order against a small gain.", "The Curie–Weiss temperature is much rougher than an ordering temperature, and can have the wrong sign where couplings compete.", "A coupling's neighbours are the number of such pairs that an atom of its first site has, on average.", "An element's sites are numbered as they come in the structure.", "The values leave out spin–orbit coupling.", "The remaining notes are on the crystal's structure and ground state.", "r²SCAN+rVV10 can give a metal moments that are too large, or that the real one lacks, and can choose the wrong order."], "caution": "Some of these results are doubtful; see the notes after them.", "values": {"curie_temperature_K": null, "mean_field_temperature_K": null, "curie_weiss_temperature_K": 242, "model_keeps_the_order": false, "magnon_bandwidth_meV": null, "mean_spins_with_what_they_induce_μB": {"Y3": 1.28}, "chief_couplings": [{"pair": "Y3–Y3", "distance_Å": 3.48, "neighbours": 2, "J_meV": 19.1}, {"pair": "Y3–Y3", "distance_Å": 3.62, "neighbours": 1, "J_meV": 27.1}, {"pair": "Y3–Y3", "distance_Å": 4.25, "neighbours": 2, "J_meV": -2.4}, {"pair": "Y3–Y3", "distance_Å": 5.35, "neighbours": 1, "J_meV": -6.9}, {"pair": "Y3–Y3", "distance_Å": 5.63, "neighbours": 1, "J_meV": -5.3}, {"pair": "Y3–Y3", "distance_Å": 6.39, "neighbours": 2, "J_meV": -3.1}, {"pair": "Y3–Y3", "distance_Å": 8.63, "neighbours": 6, "J_meV": {"from": 1.5, "to": 2.0}}, {"pair": "Y3–Y3", "distance_Å": 9.05, "neighbours": 1, "J_meV": 3.3}]}, "structure": {"cell": {"a": 16.052, "b": 6.388, "c": 8.153, "beta": 96.47}, "sites": [["Y", "4e", 0, 0.1491, 0.25], ["Y", "8f", 0.0952, 0.3734, 0.9308], ["Y", "8f", 0.2261, 0.0951, 0.3148], ["Sb", "8f", 0.1024, 0.173, 0.5837]], "relaxed_in": "r²SCAN+rVV10", "starting_structure": "a calculated one from the Alexandria database"}, "ground_state": {"method": "r²SCAN+rVV10", "program": "dft", "energy_above_hull_meV_per_atom": 69, "magnetic_order": "ferromagnetic"}, "notes_on_the_results": {"notes": ["In this calculation it is a metal. The moments on Y1 (0.38 μB), Y2 (0.44 μB) and Sb (0.11 μB) count as induced, and not as spins. Induced moments are by Hirshfeld's partitioning.", "All of one atom's couplings add up to: Y3 +62.6 meV. The model fades them out between 12 and 24 Å, and each sum is of the faded ones, though the chief couplings are given whole.", "Cooled in UppASD, the model ends in a spiral with a period of about 32 Å, 0.96 meV per spin below this order. That gain is 3.0% of the cooled state's energy. In that state the Y3–Y3 pairs at 3.62 Å that are parallel in this order have a mean cosine of +0.89, and the Y3–Y3 pairs at 5.63 Å that are parallel in this order have a mean cosine of +0.46.", "In a classical Monte Carlo (UppASD) the cooled state orders at 131 K, against 250 K in mean field. Since that state isn't the collinear order that was calculated, neither of its temperatures is given as a value. Couplings from small turns may not hold so far from the calculated order, so they suggest only that turning some spins would lower it.", "The response is on a k-mesh of 270 points, with a smearing of 0.1 eV.", "A metal's distant couplings converge slowly. In our test on 142 metals of up to 16 atoms, by the force theorem, a k-mesh 1.5 times as fine, with the couplings faded out by 36 Å, changed the mean-field temperature by a median 1%. It changed those stiffnesses and magnon speeds that we would give as values by a median 3%, and one in ten by over 14%, and it reversed the order's stability against small turns in 9 of the metals."]}, "run_times": {"this_property": ["r²SCAN single point (14 atoms, 48 k-points, spin-polarised, light settings): 6 s on 16 vCPUs (AMD EPYC).", "r²SCAN single point with exchange couplings (14 atoms, 270 k-points, spin-polarised): 74 min on 16 vCPUs (Intel Xeon).", "UppASD, classical Heisenberg Monte Carlo temperature scan with the model's ground state (4 spins and 1,078 couplings per cell, supercells of some thousands of spins): 6.2 min on 2 vCPUs (AMD EPYC).", "Together these used 20 vCPU-hours."]}}